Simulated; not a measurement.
{"formula": "Nb3InB2", "space_group": "P6_3/mmc", "property": "plasma frequency and Fermi velocity", "method": {"name": "r²SCAN", "program": "The DFT code and BoltzTraP2 26.3.1", "known_error": "In our tests on 28 metals, its plasma frequencies missed the measured ones by 13% in the median and were mostly too high, most of all in the magnets Fe and FeSn, at 1.7 and 2.6 times the measured."}, "notes": ["BoltzTraP2 interpolated the bands from 588 irreducible k-points. The sums over the Fermi surface are at 300 K, without spin–orbit coupling. The plasma frequency is Drude's, unscreened. All electrons are taken to have one mean free path λ, which isn't calculated. Correlations that make electrons heavier are left out."], "structure": {"cell": {"a": 3.287, "c": 19.519}, "sites": [["Nb", "2a", 0, 0, 0], ["Nb", "4f", "1/3", "2/3", 0.128], ["In", "2b", 0, 0, 0.25], ["B", "4f", "1/3", "2/3", 0.5693]], "relaxed_in": "r²SCAN", "starting_structure": "a calculated one from the Open Quantum Materials Database"}, "values": {"plasma_frequency_eV": 2.64, "rms_fermi_velocity_1e5_m_per_s": 3.24, "resistivity_times_mean_free_path_1e-16_ohm_m2": 27.4, "lowest_plasma_frequency_eV": 2.23, "highest_plasma_frequency_eV": 2.82, "resistivity_times_mean_free_path_along_best_axis_1e-16_ohm_m2": 23.9, "resistivity_times_mean_free_path_along_worst_axis_1e-16_ohm_m2": 38.2}, "ground_state": {"method": "r²SCAN", "program": "dft", "energy_above_hull_meV_per_atom": 77, "magnetic_order": "none"}, "notes_on_the_results": {"notes": ["The plasma frequency is 2.82 eV in the ab plane and 2.23 along c, with a root mean square of 2.64. On their own k-mesh, these sums have 0.39 states per eV and atom at the Fermi level.", "The resistivity times λ is 23.9 × 10⁻¹⁶ Ω m² in the ab plane and 38.2 along c, with a harmonic mean of 27.4."]}, "run_times": {"this_property": ["r²SCAN single point with band energies (12 atoms, 288 k-points, bands at 48 k-points): 26 s on 4 vCPUs (Intel Xeon).", "r²SCAN single point with band energies, 6 runs (12 atoms, 288 k-points): from 10 s (bands at 240 k-points) to 27 s (bands at 320 k-points) on 16 vCPUs, summing to 1.7 min.", "BoltzTraP2, band interpolation and Boltzmann transport, 4 runs (12 atoms, 7 bands): from 4 s (132 irreducible k-points) to 6 s (588 irreducible k-points) on 4 vCPUs (AMD EPYC), summing to 19 s.", "Together these used 30 vCPU-minutes."]}}